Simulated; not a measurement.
{"material": "amorphous Si₉₃Al₇ oxynitride with 35% N", "nominal_atomic_percent": {"Al": 2.62, "N": 21.9, "O": 40.68, "Si": 34.8}, "how_its_cells_were_made": "The learned potential PET-MAD-S 1.6 cooled 6 melts of about 102 atoms (starting temperature 3600 to 4500 K) at 78 to 99 K/ps, with its pressure corrected to DFT's, to 45% of their starting temperature, and then to 300 K in a few ps. VASP, in r²SCAN+rVV10 without spin, then relaxed each glass's atoms and volume at 0 K. Springs kept the hot anions from pairing. So fast a quench leaves more disorder than a real glass has, and the composition may really crystallise or unmix.", "cell": "Number 4 of 6. One cell's values scatter about the glass's.", "atoms_in_the_cell": {"Al": 3, "N": 23, "O": 42, "Si": 36}, "structure": {"method": "A learned potential's quench, last relaxed in r²SCAN+rVV10 by our DFT code.", "cubic_cell_side_angstrom": 11.0, "positions_angstrom": {"Al": [[6.9, 5.1, 3.81], [8.26, 3.23, 8.67], [4.99, 1.35, 6.98]], "N": [[5.12, 4.46, 3.96], [3.18, 1.06, 6.59], [5.59, 1.31, 0.16], [3.08, 7.95, 9.35], [10.44, 10.47, 0.66], [0.61, 2.74, 2.45], [5.37, 1.34, 3.81], [0.99, 8.07, 5.04], [8.5, 5.44, 4.71], [2.8, 2.6, 4.25], [8.18, 8.37, 0.19], [0.73, 7.44, 0.3], [9.58, 4.04, 2.54], [1.46, 9.95, 10.52], [8.13, 3.52, 6.81], [10.18, 3.43, 8.73], [9.58, 10.05, 9.08], [5.31, 10.71, 6.03], [3.02, 10.62, 4.19], [3.03, 6.62, 6.73], [3.37, 1.67, 1.88], [4.95, 3.97, 0.21], [0.94, 9.02, 2.63]], "O": [[7.2, 4.4, 9.44], [5.42, 2.78, 6.1], [4.15, 10.44, 9.94], [0.89, 2.4, 6.78], [3.92, 4.81, 8.74], [2.96, 2.87, 10.55], [9.5, 8.91, 4.14], [7.51, 1.15, 5.42], [0.46, 1.0, 9.13], [2.41, 5.51, 4.42], [9.68, 1.09, 2.9], [7.34, 3.34, 0.84], [7.78, 6.25, 2.54], [2.88, 4.27, 2.31], [8.49, 10.1, 6.37], [1.04, 7.97, 7.78], [2.99, 3.87, 6.45], [7.67, 8.33, 8.44], [10.39, 6.09, 9.3], [3.07, 9.27, 6.77], [6.61, 6.02, 0.35], [0.01, 10.09, 6.67], [5.45, 1.23, 8.57], [7.98, 0.71, 1.06], [9.29, 6.03, 0.69], [10.04, 2.17, 0.51], [2.79, 5.66, 10.92], [1.45, 4.97, 8.27], [7.39, 7.99, 5.68], [7.13, 10.04, 4.04], [10.34, 5.24, 6.73], [9.64, 1.21, 7.33], [3.14, 8.42, 0.7], [10.47, 6.66, 3.11], [6.82, 10.27, 9.78], [7.91, 1.85, 9.69], [9.79, 2.61, 4.91], [7.26, 3.26, 4.21], [3.27, 7.95, 4.1], [0.31, 4.66, 0.32], [9.71, 7.81, 6.72], [7.89, 6.03, 7.29]], "Si": [[8.25, 2.56, 5.48], [7.9, 6.89, 0.8], [2.22, 9.17, 3.77], [3.44, 4.4, 3.83], [2.22, 2.79, 2.51], [10.62, 3.53, 1.21], [9.24, 5.58, 3.2], [3.05, 9.39, 10.31], [7.26, 1.84, 0.16], [4.29, 2.36, 0.48], [8.75, 5.03, 6.34], [10.86, 2.07, 8.02], [2.41, 7.2, 10.82], [10.96, 10.7, 9.97], [2.36, 2.41, 6.09], [5.67, 2.91, 4.54], [0.63, 9.18, 0.86], [2.67, 8.0, 7.73], [6.56, 4.46, 10.9], [5.56, 0.25, 9.81], [2.87, 5.06, 7.53], [8.12, 7.59, 7.11], [10.82, 4.91, 8.25], [8.15, 9.25, 5.01], [10.14, 2.59, 3.36], [10.83, 8.13, 3.66], [6.31, 0.23, 4.8], [10.68, 6.14, 10.88], [3.72, 1.11, 3.48], [0.14, 8.49, 6.58], [9.56, 0.77, 1.3], [3.6, 4.4, 10.29], [9.61, 10.6, 7.42], [2.48, 6.94, 5.13], [3.63, 10.57, 5.94], [8.08, 9.22, 9.77]]}}, "density": {"method": "The volume that VASP's r²SCAN+rVV10 gave after the learned potential's quench.", "known_error": "It was 4% from the measured density (root mean square) in 45 oxide glasses and dense films.", "g_per_cm3": 2.6}, "thermal_conductivity": {"method": "Calculated by the harmonic theory of Allen and Feldman, in r²SCAN+rVV10 without spin, by our plane-wave PAW DFT code. That relaxed the cell's atoms again at its volume, to 0.003 eV/Å, and found its force constants by perturbation theory, at 500 eV and Γ. They were interpolated to 4×4×4 wavevectors, with the long-ranged forces of the Born charges. A mode's diffusivity sums its couplings to the others by the heat flux, and we gave that sum's delta function a Gaussian's standard deviation of 1.6 meV, which is four spacings of the lower half of the modes. The modes have Bose–Einstein statistics, and the structure is frozen at every temperature. Anharmonicity, the long free paths of sound waves, any electrons' heat and a film's interfaces are left out.", "known_error": "It usually reads low, and it failed its check on films. For about 55 bulk oxide glasses at room temperature, it gave a median 0.8 of the measured value, and 0.65 to 1.1 for eight in ten. About a quarter of those were measured as diffusivities, which we multiplied by our own heat capacities. For 19 oxide and nitride films the median was 0.8 too, but that range was 0.5 to 1.6, and it predicted the changes between one laboratory's films no better than assuming none. In–Zn and In–Ga–Zn oxides read 0.45 to 0.75, and no oxide of Hf or Zr could be checked. Other temperatures are nearly unchecked, and the cold values can be much lower still, as Si₃N₄'s was at 100 K.", "at_300_k_w_per_m_k": 1.01, "along_x_y_and_z_at_300_k_w_per_m_k": [0.948, 1.17, 0.915], "by_temperature_w_per_m_k": {"100 K": 0.416, "150 K": 0.634, "200 K": 0.796, "250 K": 0.917, "300 K": 1.01, "400 K": 1.14, "500 K": 1.22, "600 K": 1.27}}, "dielectric_response": {"method": "Perturbation theory in r²SCAN+rVV10 by our DFT code, on a shifted 2×2×2 mesh, with the ions' part from the harmonic modes at Γ. One soft mode can dominate that part in a cell.", "known_error": "These weren't themselves checked against measurements. In 356 oxide cells both constants were a median 2% above those of a method in VASP, whose static constant erred by about 25% against measured oxides. That one was 1.6 to 1.8 times too high for five of nine films with much La or Zr, and only 0.4 to 0.6 of the four highest measured constants, those of Nb₂O₅, SrTa₂O₆, LaLuO₃ and a bismuth borate.", "electronic_dielectric_constant": 2.82, "static_dielectric_constant": 5.53, "mean_born_charges_e": {"Al": 2.63, "N": -2.09, "O": -1.76, "Si": 3.17}}, "run_times": ["r²SCAN+rVV10 relaxation, perturbation theory with a field and Allen–Feldman sums in our DFT code (104 atoms): 375 s on 16 vCPUs (AMD EPYC)."]}